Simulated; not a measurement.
{"formula": "CrB2O6", "space_group": "Ibam", "property": "orbital make-up of the electronic states", "method": {"name": "r²SCAN, with Löwdin's projections of the states", "program": "our DFT code", "known_error": "In our tests on 61 crystals, our DFT code and VASP agreed within 0.05 eV on a centre and 1 point on a share nine times in ten, but another choice of orbitals often changes a share by 10 to 60% of itself, and typically moves a centre by 0.1 eV, or by 0.3 for an early metal's d and 0.7 for a metal's p."}, "notes": ["Our DFT code projects the states on free atoms' orbitals, made orthogonal by Löwdin's method, and our own script averages over energy, so counts and shares are approximate.", "A shell's centre is the mean energy of the middle 80% of its filled states, over all its element's atoms, and its marks are the means around their 10% and 90% points. Its count includes its share of the bonds, so a formally empty shell has one too.", "What a shell has below the lowest energy that is counted, as in the 2s bands of N, O and F, is left out, so its count can be short.", "Energies are from the valence-band top, and states are counted down to −12 eV. A shell may have gaps between its marks, so its centre is a mean and needn't be a level. Weight in a distant band can pull a mark far out, and the centre too.", "The shares of the highest filled and the lowest empty state are means over any states that are degenerate with them. Those within 0.3 eV can differ, since a flatter band nearby can outweigh that state.", "The rest of the states lies in shells that aren't named, such as most elements' outer s, or in no orbital, as between the atoms. Most metals' empty p shells aren't projected on, so their neighbours' counts and shares take in part of that weight.", "The remaining notes are on the crystal's structure and ground state.", "The gap in r²SCAN is typically 20 to 30% too narrow, by our tests."], "values": {"filled_shells": {"Cr 3d": {"electrons_per_atom": 3.9, "centre_eV": -4.41, "lower_mark_eV": -6.5, "upper_mark_eV": -2.1}, "B 2p": {"electrons_per_atom": 1.0, "centre_eV": -5.59, "lower_mark_eV": -7.2, "upper_mark_eV": -2.3}, "O 2p": {"electrons_per_atom": 4.7, "centre_eV": -3.04, "lower_mark_eV": -6.8, "upper_mark_eV": -0.5}}, "shares_within_0.3_eV_of_the_valence_band_top_percent": {"O 2p": 97, "Cr 3d": 1, "B 2p": 1, "the rest": 1}, "shares_within_0.3_eV_of_the_conduction_band_bottom_percent": {"Cr 3d": 58, "O 2p": 34, "B 2p": 3, "the rest": 6}, "shares_of_the_highest_filled_state_percent": {"O 2p": 99, "the rest": 1}, "shares_of_the_lowest_empty_state_percent": {"Cr 3d": 60, "O 2p": 30, "B 2p": 2, "the rest": 7}}, "structure": {"cell": {"a": 4.385, "b": 10.052, "c": 8.653}, "sites": [["Cr", "4a", 0, 0, 0.25], ["B", "8j", 0.1337, 0.1857, 0], ["O", "8j", 0.1833, 0.7979, 0], ["O", "16k", 0.2172, 0.0936, 0.139]], "relaxed_in": "r²SCAN", "starting_structure": "a calculated one from the Alexandria database"}, "ground_state": {"method": "r²SCAN", "program": "our DFT code", "energy_above_hull_meV_per_atom": 86, "magnetic_order": "none"}, "run_times": {"this_property": ["Our DFT code, r²SCAN single point with density of states (18 atoms, 7×7×7 k-mesh, 14×14×14 k-mesh for the density of states): 39 s on 16 vCPUs (AMD EPYC)."]}}